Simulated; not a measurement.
{"formula": "Na2Te", "space_group": "Fm-3m", "property": "relaxed structure and ground state", "method": {"name": "BEEF-vdW", "program": "VASP 6.6.1", "in_general": "The crystal is relaxed with density functional theory in VASP, a plane-wave PAW code, using BEEF-vdW, a nonlocal van der Waals functional that was trained on molecules, solids and surfaces, with spin. DFT starts from a learned potential's guess (PET-MAD or PET-OMat) where that lies near the starting structure, and from the starting structure too where the guess goes far. A few collinear magnetic orders are tried wherever a moment survives, and the relaxation keeps the starting symmetry unless such an order lowers it. All this is at 0 K, for perfectly ordered crystals, without zero-point energy, spin–orbit coupling or a Hubbard U. VASP gives the energies, forces and stresses, and our own optimiser moves the atoms and the cell, with the stress corrected for the finite cutoff.", "caveats": ["Spin–orbit coupling, which is left out, may narrow this gap. In our tests on 257 tellurides, pooled over methods from PBE and r²SCAN to hybrids and G₀W₀, it took 0.2 eV off the gap in the median, and up to 0.6."]}, "structure": {"cell": {"a": 7.354}, "sites": [["Na", "8c", 0.25, 0.25, 0.25], ["Te", "4a", 0, 0, 0]], "relaxed_in": "BEEF-vdW", "starting_structure": "a measured one from the Crystallography Open Database", "before_relaxation": {"space_group": "Fm-3m", "cell": {"a": 7.331}, "sites": [["Na", "8c", 0.25, 0.25, 0.25], ["Te", "4a", 0, 0, 0]]}}, "values": {"volume_Å3_per_atom": 33.14, "density_g_per_cm3": 2.9, "formation_energy_eV_per_atom": -0.961, "band_gap_eV": 2.08, "least_direct_gap_eV": 2.08, "magnetic_order": "none"}, "measured": ["Measured at an unlisted temperature: a = 7.331 Å (Klemm et al., Zeitschrift für anorganische und allgemeine Chemie 241, 281, 1939; COD 1538741). Cells that old were often given in kX units, and so may be 0.2% too short. The relaxed volume is 0.9% larger."], "notes_on_the_results": {"notes": ["Relaxed Na₂Te: space group Fm-3m, 3 atoms in the primitive cell, 33.14 Å³ per atom, 2.90 g/cm³", "Neighbours: Na has 4 Te at 3.18 Å [NaTe₄ tetrahedron]. Te has 8 Na at 3.18 Å [TeNa₈ cube]. The shortest Na–Na distance is 3.68 Å.", "Formation energy: −0.961 eV per atom, from bcc Na (space group Im-3m) and trigonal Te (space group P3_121).", "Magnetism: no moments survive from a start with parallel spins.", "Band gap (BEEF-vdW): 2.08 eV, direct, at Γ. Spin–orbit coupling, which is left out, may narrow this gap. In our tests on 257 tellurides, pooled over methods from PBE and r²SCAN to hybrids and G₀W₀, it took 0.2 eV off the gap in the median, and up to 0.6."]}, "run_times": {"this_calculation": ["The learned potential PET-MAD, first guess at the structure, which DFT may not use (3 atoms): 10 s on 4 vCPUs (AMD EPYC).", "VASP, BEEF-vdW single point, 2 runs (3 atoms): 14 s (4×4×4 k-mesh, spin-polarised, light settings) and 20 s (6×6×6 k-mesh) on 16 vCPUs.", "The learned potential PET-OMat, finite-difference Hessian to precondition DFT's relaxation (3 atoms): 10 s on 4 vCPUs (AMD EPYC).", "VASP, BEEF-vdW relaxation (3 atoms, 4×4×4 k-mesh, 3 steps): 38 s on 16 vCPUs (AMD EPYC).", "VASP, BEEF-vdW single point with band energies (3 atoms, 5×5×5 k-mesh, bands at 31 k-points): 23 s on 16 vCPUs (AMD EPYC).", "Together these used 27 vCPU-minutes."]}}